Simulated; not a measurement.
{"formula": "Ba2Bi2CuMgF14", "space_group": "C2/c", "property": "Bader charges", "method": {"name": "r²SCAN+U (U = 3 eV on Cu), with Bader's analysis of the density", "program": "our DFT code", "known_error": "In our tests on over 100 crystals, our DFT code's and VASP's mean charges of an element differed by 0.01 e in the median, and by about 0.3 e at most, in perchlorates, where our DFT code's match a calculation with all the electrons."}, "notes": ["Sites are numbered by element in the order of the structure's list, and are given only where an element's atoms differ by 0.05 e or more.", "A Bader charge is not an oxidation state: in a salt it's usually smaller, and in an alloy it also counts how the atoms share the space.", "Our own script averages the atoms' charges, and gives any maximum of the density on a bond between two like atoms of a non-metal or metalloid to those atoms.", "The values leave out spin–orbit coupling.", "The remaining notes are on the crystal's structure and ground state.", "In our tests on five chlorides and bromides, the gap in r²SCAN with a U was up to 1.5 eV too narrow. We have tested no fluoride, whose gap may be several eV too narrow.", "r²SCAN+U can choose the wrong magnetic order, or give one to a crystal that really has none.", "Where Cu is beyond divalent, the gap and the moments can be false: r²SCAN with a U gave both to LaCuO₃, whose films are paramagnetic metals (Wang et al., arXiv:2504.07369, 2025)."], "caution": "The crystal's structure or ground state is in some doubt; see the notes after the results.", "structure": {"cell": {"a": 14.325, "b": 5.152, "c": 16.393, "beta": 91.51}, "sites": [["Ba", "8f", 0.1821, 0.4189, 0.3687], ["Bi", "8f", 0.1062, 0.4585, 0.1206], ["Cu", "4a", 0, 0, 0], ["Mg", "4e", 0, 0.9478, 0.25], ["F", "8f", 0.0185, 0.3273, 0.8272], ["F", "8f", 0.0295, 0.1412, 0.395], ["F", "8f", 0.0718, 0.3126, 0.9828], ["F", "8f", 0.1025, 0.1785, 0.2365], ["F", "8f", 0.1399, 0.1751, 0.5565], ["F", "8f", 0.1764, 0.3223, 0.7204], ["F", "8f", 0.2432, 0.1059, 0.9012]], "relaxed_in": "r²SCAN+U (U = 3 eV on Cu)", "starting_structure": "a calculated one from the Materials Project"}, "values": {"mean_charges_e": {"Ba": 1.76, "Bi": 2.24, "Cu": 1.42, "Mg": 1.8, "F": -0.8}, "charges_of_unlike_sites_e": {"F1": -0.83, "F2": -0.79, "F3": -0.77, "F4": -0.85, "F5": -0.79, "F6": -0.79, "F7": -0.8}, "mean_basin_volumes_Å3": {"Ba": 24.3, "Bi": 16.4, "Cu": 9.2, "Mg": 5.0, "F": 14.8}}, "ground_state": {"method": "r²SCAN+U", "program": "our DFT code", "energy_above_hull_meV_per_atom": 64, "magnetic_order": "ferromagnetic", "kind_of_order_is_decided_in_this_method": false}, "notes_on_the_results": {"notes": ["The remaining notes are on the crystal's structure and ground state.", "The magnetic order is undecided, since the lowest states are too close to rank with confidence."]}, "run_times": {"this_property": ["Our DFT code, r²SCAN+U single point with Bader charges (40 atoms, 80 k-points, spin-polarised): 1.8 min on 16 vCPUs (AMD EPYC)."]}}